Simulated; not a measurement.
{"formula": "WAl4", "space_group": "Cm", "property": "a structure, formation energy and energy above competing phases from up to four learned potentials", "method": {"name": "a look by learned potentials, starting from the crystal as relaxed in r²SCAN", "program": "UPET 0.3.1; MACE 0.3.16; ASE 3.30", "run_in": "the learned potential PET-MAD", "as_run": ["Learned potentials relaxed the crystal again, with its symmetry kept, so the structure and all values here come from their relaxations and not from DFT's. They give no moments and no gap. This is PET-MAD's structure."], "in_general": "Up to four learned potentials, and not DFT, relax the crystal, its elements and its likeliest competing phases: PET-MAD 1.6 and PET-OMATPES, which learned r²SCAN, and PET-OMat and MACE-MPA-0, which learned PBE. The first that suits it gives the values. None has dispersion or tells magnetic orders apart. For nine in ten dense, nonmagnetic crystals, volume was within 1% of r²SCAN's, and energy above competing phases within 25 meV per atom. ASE relaxes each structure, and our own scripts compare their energies. A gas is taken as a solid, with a fixed correction to r²SCAN's gas in the potentials that learned that functional."}, "notes": ["potential | learned from | space group | volume (Å³ per atom) | formation energy (eV per atom) | height above the lowest mixture (meV per atom)", "Fixed settings of the potentials' relaxations of a crystal and its competing phases, unless a run says otherwise: BFGS moves the atoms and the cell together, in steps of up to 0.15 Å, until the forces are under 0.003 eV/Å or ten energies in a row lie within 0.04 meV per atom. It stops after 300 steps, or fewer in a cell of over 20 atoms, and has then settled only if its energy moved by under 2 meV per atom in the last fifth of those steps."], "values": {"volume_in_a_learned_potential_at_its_own_relaxed_structure_in_Å³_per_atom": 15.91, "formation_energy_in_a_learned_potential_at_its_own_relaxed_structures_in_eV_per_atom": -0.158, "energy_above_competing_phases_in_a_learned_potential_at_its_own_relaxed_structures_in_meV_per_atom": 30}, "structure": {"cell": {"a": 5.242, "b": 17.69, "c": 5.201, "beta": 99.76}, "sites": [["W", "2a", 0, 0, 0], ["W", "4b", 0.1609, 0.3634, 0.6634], ["Al", "2a", 0.4862, 0, 0.8404], ["Al", "2a", 0.8431, 0, 0.4791], ["Al", "4b", 0.1749, 0.1181, 0.7762], ["Al", "4b", 0.2986, 0.2341, 0.4129], ["Al", "4b", 0.3165, 0.3753, 0.1872], ["Al", "4b", 0.3359, 0.0769, 0.3029], ["Al", "4b", 0.4671, 0.2496, 0.9212]], "relaxed_in": "r²SCAN", "starting_structure": "a calculated one from the Materials Project"}, "notes_on_the_results": {"notes": ["Learned potentials relaxed the crystal again, with its symmetry kept, so the structure and all values here come from their relaxations and not from DFT's. They give no moments and no gap. This is PET-MAD's structure.", "Relaxed WAl₄: space group Cm, 15 atoms in the primitive cell, 15.91 Å³ per atom, 6.09 g/cm³", "{\"group\": \"Cm\", \"cell\": {\"a\": 5.26, \"b\": 17.704, \"c\": 5.198, \"beta\": 99.66}, \"sites\": [[\"W\", \"2a\", 0, 0, 0], [\"W\", \"4b\", 0.1557, 0.3625, 0.6621], [\"Al\", \"2a\", 0.4882, 0, 0.8424], [\"Al\", \"2a\", 0.8421, 0, 0.4831], [\"Al\", \"4b\", 0.1693, 0.1186, 0.7719], [\"Al\", \"4b\", 0.2979, 0.2353, 0.4162], [\"Al\", \"4b\", 0.3094, 0.3759, 0.1867], [\"Al\", \"4b\", 0.3314, 0.0774, 0.3012], [\"Al\", \"4b\", 0.4649, 0.2491, 0.9272]]}", "Neighbours: W1 has 10 Al at 2.54 to 2.82 Å and 2 W at 3.35 Å. W2 has 11 Al at 2.55 to 2.84 Å and 1 W at 3.35 Å. Al1 and Al2 have 9 Al at 2.67 to 3.20 Å and 4 W at 2.68 to 2.84 Å. Al3 has 3 W (1 at 2.64, 1 at 2.69 and 1 at 2.73 Å) and 9 Al at 2.67 to 3.30 Å. Al4 has 9 Al (8 at 2.67 to 2.93 and 1 at 3.30 Å) and 2 W at 2.71 and 2.75 Å. Al5 has 3 W (1 at 2.66, 1 at 2.72 and 1 at 2.74 Å) and 10 Al at 2.67 to 3.30 Å. Al6 has 2 W at 2.54 and 2.55 Å and 10 Al at 2.74 to 3.20 Å [distorted icosahedron]. Al7 has 9 Al at 2.63 to 3.03 Å and 2 W at 2.70 and 2.80 Å.", "PET-MAD | r²SCAN | Cm | 15.91 | −0.158 | 30", "PET-OMATPES | r²SCAN | Cm | 15.79 | −0.152 | 36", "PET-OMat | PBE | Cm | 16.11 | −0.140 | 13", "MACE-MPA-0 | PBE | Cm | 15.86 | −0.159 | 11", "Each potential's energies are on its own scale. It relaxed the elements too, and the listed phases that were likeliest to compete: 5 compounds of other formulas. In PET-MAD the energy above these competing phases is 30 meV per atom, which is the height above the mixture.", "In PET-MAD, PET-OMATPES and PET-OMat, the lowest mixture is 60% WAl₅ (from the Materials Project, space group P6_322) and 40% WAl₃ (structure by analogy, space group C2/m), by atoms. In MACE-MPA-0, it is 60% WAl₅ (structure by analogy, space group R-3c) and 40% WAl₃ (structure by analogy, space group C2/m), by atoms.", "Relaxing the crystal took 17 steps in PET-MAD, 14 steps in PET-OMATPES (from PET-MAD's result), 14 steps in PET-OMat and 18 steps in MACE-MPA-0."]}, "run_times": {"this_calculation": ["The learned potentials MACE-MPA-0, PET-MAD, PET-OMat and PET-OMATPES, relaxation in each, 10 runs: from 16 s (1 atom) to 51 s (42 atoms) on 4 vCPUs, summing to 5.1 min."]}}